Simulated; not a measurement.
{"formula": "MgTi2In4", "space_group": "I4/mmm", "property": "magnetic moments under pressure", "method": {"name": "r²SCAN, from cells of slightly less and more volume with the shape and atoms relaxed, at 0 K", "program": "dft", "known_error": "In our tests of r²SCAN on three strongly magnetic metals, the net moment's fall with pressure was within 12% of the measured one in two of them, but three times too small in YFe₂, and in 29 crystals whose d ln m/d ln V was 1 or more, another meta-GGA found no magnetic order in half, and typically differed by a factor of two in the rest."}, "notes": ["The remaining notes are on the crystal's structure and ground state.", "r²SCAN can give a metal moments that are too large, or that the real one lacks, and can choose the wrong order."], "caution": "Some of these results are doubtful; see the notes after them.", "structure": {"cell": {"a": 7.12, "c": 6.114}, "sites": [["Mg", "2a", 0, 0, 0], ["Ti", "4c", 0, 0.5, 0], ["In", "8f", 0.25, 0.25, 0.25]], "relaxed_in": "r²SCAN", "starting_structure": "a calculated one from the Alexandria database"}, "values": {"log_moment_slope_with_log_volume": 1.82, "hydrostatic_bulk_modulus_GPa": 69.5}, "ground_state": {"method": "r²SCAN", "program": "dft", "energy_above_hull_meV_per_atom": 83, "magnetic_order": "antiferromagnetic"}, "notes_on_the_results": {"notes": ["With 2% less and more volume (steps of 0.02 in ln V), and the shape and atoms relaxed, in the same magnetic order, the pressure changes by +1.46 and −1.32 GPa, which is a bulk modulus of 69.5 GPa. Each 1% of volume changes a by 0.40% and c by 0.20%.", "The integral of the spin density's size, which is 0.28 μB per atom, changes by −3.54% when squeezed and by +3.73% when stretched, so d ln m/d ln V is 1.82.", "In this method a strain lowers the structure's energy, so it is mechanically unstable, and these results are for it with its symmetry kept."]}, "run_times": {"this_property": ["r²SCAN relaxation in a fixed cell, 7 runs (14 atoms, 288 k-points, spin-polarised, 1 step): 7 to 29 s each on 16 vCPUs, summing to 2.0 min."]}}